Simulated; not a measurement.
{"series": "C2* → 2 C* on Al₃Sc(111)", "what_changes": "the layer that covers the face", "about": "These values are gathered from the members' own records, and the series may have further members that aren't given here. A pair of members is compared in the methods that have both. The methods disagree on it if two put it in opposite orders, each by more than any stated margin, and it's otherwise too close to tell if one is within that margin. Signs are counted likewise. A percentage is null where the mean size is within the margin. Agreement between methods doesn't show that they're right.", "quantities": [{"quantity": "the top above the reactants, in eV", "methods_and_checks": ["Plane-wave PAW DFT. rev-vdW-DF2 made the structures and vibrations, from starts that learned potentials proposed, and r²SCAN+rVV10, optB88-vdW and RPBE are single points on those structures. optB88-vdW is close kin to rev-vdW-DF2, so their agreement shows little. RPBE has no dispersion, so it binds large fragments too weakly, to the slab and to each other. A star marks what is adsorbed. Energies are electronic, with no zero-point energy unless they say so. PET-MAD ran with D3 dispersion. A covered cell keeps its whole layer, and no barrier to getting through that is counted. Against 15 barriers of small molecules on Ru, Rh, Ir and NiAl, derived from measurements (three are those of functionals that match molecular beams, one of them RPBE), the mean absolute error was 0.41 eV (46% of the mean size) in rev-vdW-DF2, 0.50 (55%) in r²SCAN+rVV10, 0.35 (39%) in optB88-vdW and 0.16 (18%) in RPBE. On average rev-vdW-DF2 put the 7 from the gas 0.56 eV (77%) too low, the 5 splittings on the surface 0.29 eV (31%) too low and the 3 recombinations 0.28 eV (22%) too high. In rev-vdW-DF2, 29 differences between them of over 0.2 eV (0.87 on average) were 58% off, and 86% had the right sign. So rev-vdW-DF2 missed our pass mark (0.2 eV and 25%, with differences under 50% off and 85% right in sign). RPBE met it. Trends between faces are barely tested. No measured case had a halogen, a precursor or a large ligand, or was on Mo or a silicide. That check is of clean faces. Among spectators only two values were checked, water's binding among O on Ru and CO's barrier to burning among O on Rh (with 0.44 of a layer, against the measured 0.5), and the mean absolute error was 0.18 eV (20% of the mean size) in rev-vdW-DF2, 0.33 (37%) in r²SCAN+rVV10, 0.18 (21%) in optB88-vdW and 0.27 (30%) in RPBE. These are too few for a pass."], "members": [{"member": "none", "rev-vdW-DF2": 1.31, "r²SCAN+rVV10": 1.42, "optB88-vdW": 1.29, "RPBE": 1.43}, {"member": "Al*, 16 in the cell, or 13.8 a nm²", "note": "Its own record lists doubts.", "rev-vdW-DF2": 0.36, "r²SCAN+rVV10": 0.31, "optB88-vdW": 0.32, "RPBE": 0.33}], "agreement": {"margin": 0.05, "all methods but RPBE": {"on_each_member's_sign": {"agree": 2, "disagree": 0}, "on_each_pair's_order": {"agree": 1, "disagree": 0}}, "all methods": {"on_each_member's_sign": {"agree": 2, "disagree": 0}, "on_each_pair's_order": {"agree": 1, "disagree": 0}}, "r²SCAN+rVV10 against rev-vdW-DF2": {"on_each_member's_sign": {"agree": 2, "disagree": 0}, "on_each_pair's_order": {"agree": 1, "disagree": 0}, "mean_difference": 0.03, "mean_absolute_difference_as_percent_of_the_mean_size": 9.6, "mean_absolute_difference_in_changes_between_members_as_percent_of_their_mean_size": 16.8}, "optB88-vdW against rev-vdW-DF2": {"on_each_member's_sign": {"agree": 2, "disagree": 0}, "on_each_pair's_order": {"agree": 1, "disagree": 0}, "mean_difference": -0.03, "mean_absolute_difference_as_percent_of_the_mean_size": 3.6, "mean_absolute_difference_in_changes_between_members_as_percent_of_their_mean_size": 2.1}, "RPBE against rev-vdW-DF2": {"on_each_member's_sign": {"agree": 2, "disagree": 0}, "on_each_pair's_order": {"agree": 1, "disagree": 0}, "mean_difference": 0.045, "mean_absolute_difference_as_percent_of_the_mean_size": 9.0, "mean_absolute_difference_in_changes_between_members_as_percent_of_their_mean_size": 15.8}}}]}